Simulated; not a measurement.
{"formula": "Ag2GaBSe4", "space_group": "I-4", "property": "orbital make-up of the electronic states", "method": {"name": "r²SCAN, with Löwdin's projections of the states", "program": "our DFT code", "known_error": "In our tests on 61 crystals, our DFT code and VASP agreed within 0.05 eV on a centre and 1 point on a share nine times in ten, but another choice of orbitals often changes a share by 10 to 60% of itself, and typically moves a centre by 0.1 eV, or by 0.3 for an early metal's d and 0.7 for a metal's p."}, "notes": ["Our DFT code projects the states on free atoms' orbitals, made orthogonal by Löwdin's method, and our own script averages over energy, so counts and shares are approximate.", "A shell's centre is the mean energy of the middle 80% of its filled states, over all its element's atoms, and its marks are the means around their 10% and 90% points. Its count includes its share of the bonds, so a formally empty shell has one too.", "The shares of the highest filled and the lowest empty state are means over any states that are degenerate with them. Those within 0.3 eV can differ, since a flatter band nearby can outweigh that state.", "These states are calculated without spin–orbit coupling, which would split Se 4p.", "The remaining notes are on the crystal's structure and ground state.", "r²SCAN puts Cu's and Ag's filled d levels too high, so such a compound's gap is typically 0.6 to 1.1 eV too narrow, and can close."], "caution": "Some of these results are doubtful; see the notes after them.", "values": {"filled_shells": {"Ag 4d": {"electrons_per_atom": 9.9, "centre_eV": -3.33, "lower_mark_eV": -4.4, "upper_mark_eV": -1.6}, "Ga 4s": {"electrons_per_atom": 1.1, "centre_eV": -7.47, "lower_mark_eV": -13.9, "upper_mark_eV": -3.5}, "Ga 4p": {"electrons_per_atom": 1.7, "centre_eV": null, "lower_mark_eV": null, "upper_mark_eV": -1.6}, "B 2p": {"electrons_per_atom": 2.3, "centre_eV": null, "lower_mark_eV": null, "upper_mark_eV": -2.4}, "Se 4p": {"electrons_per_atom": 4.5, "centre_eV": -3.17, "lower_mark_eV": -6.4, "upper_mark_eV": -0.6}}, "shares_within_0.3_eV_of_the_valence_band_top_percent": {"Se 4p": 72, "Ag 4d": 22, "Ga 4p": 1, "the rest": 3}, "shares_within_0.3_eV_of_the_conduction_band_bottom_percent": {"Ga 4s": 16, "Se 4p": 14, "Ag 4d": 1, "the rest": 69}, "shares_of_the_highest_filled_state_percent": {"Se 4p": 74, "Ag 4d": 22, "Ga 4p": 1, "the rest": 2}, "shares_of_the_lowest_empty_state_percent": {"Ga 4s": 16, "Se 4p": 6, "the rest": 77}}, "structure": {"cell": {"a": 5.883, "c": 10.154}, "sites": [["Ag", "2a", 0, 0, 0], ["Ag", "2c", 0, 0.5, 0.25], ["Ga", "2b", 0, 0, 0.5], ["B", "2d", 0, 0.5, 0.75], ["Se", "8g", 0.1935, 0.2786, 0.6366]], "relaxed_in": "r²SCAN", "starting_structure": "a calculated one from the Alexandria database"}, "ground_state": {"method": "r²SCAN", "program": "our DFT code", "energy_above_hull_meV_per_atom": 29, "magnetic_order": "none"}, "notes_on_the_results": {"notes": ["Part of Ga 4p lies far down, among the s bands, which pull its lower mark down to −13.7 eV, and can pull its centre too, which comes out at −5.79 eV, so neither is given as a value.", "Part of B 2p lies far down, among the s bands, which pull its lower mark down to −13.4 eV, and can pull its centre too, which comes out at −6.33 eV, so neither is given as a value.", "Energies are from the valence-band top, and states are counted down to −12 eV, or −17 for Ga 4s, Ga 4p, B 2p and Se 4p. A shell may have gaps between its marks, so its centre is a mean and needn't be a level. Weight in a distant band can pull a mark far out, and the centre too.", "The rest of the states lies in shells that aren't named, such as most elements' outer s, or in no orbital, as between the atoms. At the conduction-band bottom it is so large that the named shells are a poor description. Most metals' empty p shells aren't projected on, so their neighbours' counts and shares take in part of that weight."]}, "run_times": {"this_property": ["Our DFT code, r²SCAN single point with density of states (8 atoms, 5×5×5 k-mesh, 11×11×11 k-mesh for the density of states): 18 s on 16 vCPUs (AMD EPYC)."]}}